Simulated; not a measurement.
{"formula": "Ba3Mg7Zn4", "space_group": "C2/m", "property": "relaxed structure and formation energy", "method": {"name": "r²SCAN", "program": "dft", "known_error": "On alloys and other crystals with few anions or none in our tests, it missed measured formation enthalpies by 0.05 eV per atom and volumes by 1.5% on average. Its competing phases and elements may have used any of our builds. Put on one zero, their energies agreed within 0.13 meV per atom in nine of ten, but about one magnetic run in fifty ended in another state."}, "notes": ["A learned potential took the relaxation's first steps, and DFT finished it. No distortion of lower symmetry was looked for, except any that an order of spins or orbitals brings, so the crystal may be unstable against one.", "The hull is built from a list of measured and predicted phases of these elements, in the same method. Most of those were relaxed by a learned potential and then loosely by DFT, which in a few left the potential's cell as it was.", "The states at the Fermi level are averaged over about 0.1 eV.", "A label such as Ba1 counts that element's sites, in the structure's order.", "The formation energy is relative to bcc Ba, hcp Mg and hcp Zn.", "Our list of phases has no other structure of this formula, so none was compared."], "values": {"formation_energy_eV_per_atom": -0.104, "energy_above_hull_meV_per_atom": 44, "cohesive_energy_eV_per_atom": 1.82, "band_gap_eV": 0.0, "states_at_fermi_level_per_eV_per_atom": 0.52, "unenhanced_sommerfeld_coefficient_mJ_per_K2_per_mol_of_atoms": 1.23, "density_g_per_cm3": 3.71, "volume_Å3_per_atom": 27.0, "magnetic_order": "none", "dimensions_of_bonding": 3, "is_polar": false, "nearest_neighbours_Å": {"Mg–Zn": 2.85, "Ba–Zn": 3.39}, "neighbours": {"Ba1": "6 Zn (2 at 3.44 and 4 at 3.79 Å) and 10 Mg (2 at 3.67, 4 at 3.90 and 4 at 3.95 Å)", "Ba2": "6 Zn at 3.39 to 4.01 Å and 10 Mg at 3.46 to 3.89 Å", "Mg1": "2 Zn at 2.86 Å (180° apart), 6 Mg at 3.19 Å and 4 Ba at 3.89 Å [cuboctahedron]", "Mg2": "3 Zn (2 at 2.85 and 1 at 2.93 Å), 3 Mg (1 at 3.19 and 2 at 3.35 Å) and 4 Ba (2 at 3.50, 1 at 3.53 and 1 at 3.67 Å)", "Mg3": "4 Zn (1 at 2.95, 2 at 2.96 and 1 at 3.04 Å), 1 Mg at 3.13 Å and 5 Ba (1 at 3.46, 2 at 3.50 and 2 at 3.90 Å) [2 more Mg at 3.83 Å]", "Mg4": "3 Zn (1 at 2.86 and 2 at 3.15 Å), 5 Mg (1 at 3.13, 2 at 3.19 and 2 at 3.35 Å) and 4 Ba (1 at 3.56, 1 at 3.63 and 2 at 3.95 Å)", "Zn1": "6 Mg at 2.86 to 3.15 Å and 4 Ba (2 at 3.39, 1 at 3.44 and 1 at 4.01 Å)", "Zn2": "5 Mg at 2.85 to 2.95 Å and 5 Ba (2 at 3.51 and 3 at 3.79 Å)"}, "lowest_mixture_of_other_formulas": [{"formula": "BaMg2", "space_group": "P6_3/mmc", "share_of_atoms": 0.429, "formation_energy_eV_per_atom": -0.097, "structure_is_from": "the Materials Project"}, {"formula": "BaZn5", "space_group": "Cmcm", "share_of_atoms": 0.286, "formation_energy_eV_per_atom": -0.26, "structure_is_from": "the Materials Project"}, {"formula": "BaMg9Zn2", "space_group": "I4_1/amd", "share_of_atoms": 0.286, "formation_energy_eV_per_atom": -0.113, "structure_is_from": "Alexandria"}], "energy_above_that_mixture_meV_per_atom": 44}, "structure": {"cell": {"a": 17.807, "b": 4.97, "c": 10.14, "beta": 122.62}, "sites": [["Ba", "2a", 0, 0, 0], ["Ba", "4i", 0.3011, 0, 0.2964], ["Mg", "2c", 0, 0, 0.5], ["Mg", "4i", 0.1533, 0, 0.4275], ["Mg", "4i", 0.3251, 0, 0.9794], ["Mg", "4i", 0.4956, 0, 0.693], ["Zn", "4i", 0.1243, 0, 0.8321], ["Zn", "4i", 0.3371, 0, 0.7001]], "relaxed_in": "r²SCAN", "before_relaxation": {"source": "a calculated one from the Alexandria database", "space_group": "C2/m", "cell": {"a": 17.924, "b": 4.976, "c": 10.236, "beta": 122.92}, "sites": [["Ba", "2a", 0, 0, 0], ["Ba", "4i", 0.3013, 0, 0.2982], ["Mg", "2c", 0, 0, 0.5], ["Mg", "4i", 0.1517, 0, 0.4254], ["Mg", "4i", 0.3259, 0, 0.9801], ["Mg", "4i", 0.496, 0, 0.6945], ["Zn", "4i", 0.1245, 0, 0.8329], ["Zn", "4i", 0.3372, 0, 0.7021]]}}, "notes_on_the_results": {"notes": ["The relaxed crystal is itself among the listed phases, one from Alexandria.", "No moments survive from a start with parallel spins."]}, "run_times": {"relaxation_and_ground_state": ["The learned potential PET-MAD, first guess at the structure, which DFT may not use (14 atoms): 16 s on 4 vCPUs (AMD EPYC).", "r²SCAN single point, 2 runs (14 atoms): 17 s (96 k-points, light settings) and 33 s (36 k-points, spin-polarised) on 4 vCPUs (AMD EPYC).", "r²SCAN single point, 2 runs (14 atoms): 14 s (96 k-points, spin-polarised, light settings) and 15 s (240 k-points) on 16 vCPUs (AMD EPYC).", "r²SCAN relaxation (14 atoms, 120 k-points, 6 steps): 20 s on 16 vCPUs (AMD EPYC).", "r²SCAN single point with band energies (14 atoms, 135 k-points, bands at 180 k-points): 22 s on 16 vCPUs (AMD EPYC).", "Together these used 23 vCPU-minutes."]}}